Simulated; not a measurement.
{"material": "P4/mmm PdHg(111) on I4/mcm W₅Si₃(100)", "family": "joints between two conductors", "design": {"substrate": "W5Si3", "film": "PdHg", "fit": 1}, "method": "One abrupt interface between two stoichiometric slabs in vacuum, at 0 K, with the film strained to the substrate. Indices are on the axes of each space group's standard setting. Each crystal was relaxed beforehand in r²SCAN+rVV10 in VASP. The learned potential PET-MAD ranked its faces and endings, and with D3 chose the arrangement, and but for magnetic metals and some other magnets set the film's thinning and inner displacements and each slab's far face, which DFT holds as they are. r²SCAN+rVV10 in our DFT code (PAW, 480 eV, dipole correction) relaxed up to 6 Å on each side of the interface, and the same atoms of each slab alone, for up to three pairs of endings. The values are those of the pair with the highest work of separation less the cost of its two cuts, which is the potential's less what the bare slabs gain in DFT.", "check_against_measurements": {"summary": "The works were compared with published values for 30 pairs. The 6 pairs of solid elements, whose values rest on estimated surface energies, were 0.27 J/m² off (root mean square), but the 24 of a metal on a carbide, nitride or boride, mostly measured as liquid drops and then raised by 28% (the median by which the solid metals' calculated surface energies exceed their liquids' measured surface tensions), were 1.3 J/m² too high on average, and their differences hardly beat predicting none (1.15 against 1.26 J/m²). The work functions of 41 faces, nearly all of elements, were 0.31 eV off, and 0.11 eV too low on average. Works between other compounds, and the distance, are unchecked. About a fifth of the library was added after this comparison: most of its magnets, ordered alloys and semimetals, every crystal of over 24 atoms, and those with Pr, Nd or a noble gas.", "properties": {"work of separation": {"bar": "missed, with an error in a change of 1.18 J/m², against a bar of 0.45 and 1.44 for predicting no change", "least_change_taken_as_resolved": "1.45 J/m²"}, "contact potential": {"bar": "missed, with an error in a change of 0.41 eV, against a bar of 0.30 and 0.82 for predicting no change", "least_change_taken_as_resolved": "0.45 eV"}}}, "warnings": ["Nothing tests how far the two crystals would react in time, or whether this interface could be grown. Other faces, endings or oxygen contents can give very different values."], "caution": "Some of these results are doubtful; see the notes after them.", "substrate": {"formula": "W5Si3", "space_group": "I4/mcm", "lattice_lengths_A": [9.595, 9.595, 4.925], "face": "(100)", "cells_in_the_ending": 1, "outer_planes_before_relaxing": "W₂, Si₂ at 1.0 Å, W₂ at 1.9 Å, W₂Si₂ at 2.7 Å", "on_the_relaxed_bare_face": "each element's outermost atom lies at a depth of 0.0 Å for W and 0.5 Å for Si", "bare_work_function_eV": 4.41}, "film": {"formula": "PdHg", "space_group": "P4/mmm", "lattice_lengths_A": [3.03, 3.03, 3.791], "face": "(111)", "cells_in_the_ending": 1, "outer_planes_before_relaxing": "Pd, Hg at 0.9 Å, Pd at 1.9 Å, Hg at 2.8 Å", "on_the_relaxed_bare_face": "each element's outermost atom lies at a depth of 0.0 Å for Pd and 0.4 Å for Hg", "note": "The lattice lengths are the unstrained crystal's, and the bare levels the strained film's.", "bare_work_function_eV": 4.52}, "fit": "5 cells of PdHg(111) on 2 of W₅Si₃(100), with [01-1] along [001], in 94.5 Å² and 166 atoms; the film is strained by +1.7% and −0.4% in the plane and −0.4% along its normal", "values": {"work_of_separation_J_per_m2": 2.96, "shortest_distance_across_A": 2.27, "contact_potential_eV": 0.11}, "standard_errors": {}, "definitions": {"work_of_separation_J_per_m2": "The energy to part the interface into two relaxed slabs, with the film still strained.", "shortest_distance_across_A": "The shortest distance between an atom of the substrate and one of the film.", "contact_potential_eV": "The film's work function less the substrate's, on the bare faces that join."}, "search": ["the learned potential PET-MAD, with D3's dispersion, relaxed 32 placings of 2 pairs of endings, and has a work of separation of 2.92 J/m² for this one", "W₅Si₃ ends, before relaxing and in one cell of its face, in W₂, Si₂ at 1.0 Å, W₂ at 1.9 Å, W₂Si₂ at 2.7 Å", "PdHg ends, before relaxing and in one cell of its face, in Pd, Hg at 0.9 Å, Pd at 1.9 Å, Hg at 2.8 Å", "PdHg's (111) is (201) on the fcc-like axes that are often used for it"], "other_endings": ["in the same DFT with PdHg ending in Hg, Pd at 0.9 Å, Hg at 1.9 Å, Pd at 2.8 Å, which ranks 0.74 J/m² behind: contact potential −0.08 eV and work of separation 2.22 J/m², with a bare work function of 4.33 eV for PdHg and Pd–Si nearest across (its joined cell's furthest atom, of Pd, moved 2.78 Å; less sure, for a rearranged joined cell)"], "bonding": "shortest distance across 2.27 Å (Pd–Si, the film's atom first); contacts within 1.17 times their covalent radii and 0.7 Å of both atoms' shortest: Pd–Si 8.5 per nm² at 2.27–2.89 Å, Pd–W 9.5 per nm² at 2.53–3.02 Å, Hg–W 9.5 per nm² at 2.70–3.30 Å, Hg–Si 1.1 per nm² at 2.75 Å", "structure": {"cell_A": [[4.925, 0.0, 0.0], [0.0, 19.191, 0.0], [0.0, 0.0, 40.96]], "symbols": "W W Si Si W W W W Si Si W W Si Si W W W W Si Si W W W W Si Si W W Si Si W W W W Si Si W W W W Si Si W W Si Si W W W W Si Si W W W W Si Si W W Si Si W W W W Si Si W W W W Si Si W W Si Si W W W W Si Si W W W W Si Si W W Si Si W W Hg Pd Hg Pd Hg Pd Hg Pd Hg Pd Hg Pd Hg Pd Hg Pd Hg Pd Hg Pd Hg Pd Hg Pd Hg Pd Hg Pd Hg Pd Hg Pd Hg Pd Hg Pd Hg Pd Hg Pd Hg Pd Hg Pd Hg Pd Hg Pd Hg Pd Hg Pd Hg Pd Hg Pd Hg Pd Hg Pd Hg Pd Hg Pd Hg Pd Hg Pd Hg Pd", "substrate_atoms": 96, "positions_from_the_learned_potential_A": [[0.0, 4.18, 6.81], [2.47, 5.42, 6.81], [2.46, 2.99, 7.46], [0.01, 6.6, 7.45], [2.46, 7.38, 8.48], [0.0, 2.22, 8.48], [1.23, 4.8, 9.2], [3.7, 4.8, 9.2], [1.23, 0.0, 8.83], [3.69, 0.0, 8.83], [2.46, 2.12, 9.85], [0.0, 7.48, 9.84], [2.47, 6.44, 10.79], [0.0, 3.16, 10.79], [2.46, 8.93, 11.2], [4.92, 0.66, 11.2], [0.0, 5.54, 11.79], [2.46, 4.06, 11.79], [4.93, 7.99, 12.31], [2.46, 1.61, 12.31], [4.93, 2.65, 13.19], [2.46, 6.94, 13.19], [3.69, 0.0, 13.92], [1.23, 0.0, 13.92], [3.69, 4.8, 13.92], [1.23, 4.8, 13.92], [4.93, 6.94, 14.64], [2.46, 2.65, 14.64], [0.0, 1.61, 15.52], [2.46, 7.99, 15.54], [4.92, 4.07, 16.06], [2.46, 5.54, 16.06], [2.46, 0.72, 16.58], [4.92, 8.92, 16.66], [2.47, 3.2, 17.07], [4.92, 6.44, 17.07], [2.45, 7.46, 18.01], [4.92, 2.14, 17.96], [1.22, 4.81, 18.67], [3.68, 4.83, 18.7], [1.26, 19.15, 18.81], [3.67, 19.15, 18.82], [2.46, 2.19, 19.34], [0.01, 7.36, 19.42], [2.43, 6.52, 20.4], [0.0, 3.18, 20.3], [0.02, 5.55, 21.31], [2.44, 4.01, 21.19], [0.0, 13.77, 6.81], [2.47, 15.02, 6.81], [2.46, 12.59, 7.46], [0.01, 16.2, 7.45], [2.46, 16.98, 8.48], [0.0, 11.81, 8.48], [1.23, 14.39, 9.2], [3.7, 14.39, 9.2], [1.23, 9.6, 8.83], [3.69, 9.6, 8.83], [2.46, 11.72, 9.85], [0.0, 17.07, 9.84], [2.47, 16.03, 10.79], [0.0, 12.76, 10.79], [2.46, 18.53, 11.2], [4.92, 10.26, 11.2], [0.0, 15.13, 11.79], [2.46, 13.66, 11.79], [4.93, 17.58, 12.31], [2.46, 11.21, 12.31], [4.93, 12.25, 13.19], [2.46, 16.54, 13.19], [3.69, 9.6, 13.92], [1.23, 9.6, 13.92], [3.69, 14.39, 13.92], [1.23, 14.39, 13.92], [4.93, 16.54, 14.64], [2.46, 12.25, 14.64], [0.0, 11.2, 15.54], [2.46, 17.59, 15.51], [0.01, 13.65, 16.04], [2.46, 15.12, 16.03], [2.46, 10.26, 16.66], [0.0, 18.5, 16.6], [2.48, 12.76, 17.06], [0.01, 16.01, 17.05], [2.47, 17.06, 17.93], [4.92, 11.71, 18.0], [1.23, 14.38, 18.64], [3.7, 14.41, 18.64], [1.23, 9.59, 18.98], [3.69, 9.58, 19.01], [2.47, 11.79, 19.36], [0.02, 16.97, 19.37], [2.46, 16.21, 20.23], [4.92, 12.62, 20.37], [0.13, 15.08, 21.16], [2.53, 13.81, 21.06], [0.06, 16.4, 34.15], [2.31, 15.11, 33.03], [2.8, 17.75, 32.31], [0.31, 16.54, 31.28], [2.8, 15.36, 30.34], [3.29, 18.0, 29.45], [0.82, 16.8, 28.53], [3.3, 15.61, 27.6], [0.9, 14.44, 26.6], [1.39, 17.11, 25.6], [3.87, 15.84, 24.9], [1.46, 14.55, 23.71], [0.7, 17.76, 22.29], [1.41, 11.79, 22.15], [3.02, 1.05, 34.15], [0.34, 18.94, 33.03], [0.83, 2.4, 32.31], [3.26, 1.19, 31.28], [0.83, 0.01, 30.34], [1.31, 2.65, 29.45], [3.77, 1.45, 28.53], [1.33, 0.26, 27.6], [3.76, 18.28, 26.68], [4.07, 1.76, 25.74], [1.34, 0.59, 24.66], [3.74, 18.66, 23.99], [2.55, 1.12, 22.09], [3.09, 16.42, 22.44], [1.05, 4.89, 34.15], [3.29, 3.59, 33.03], [3.78, 6.24, 32.31], [1.29, 5.03, 31.28], [3.79, 3.85, 30.34], [4.27, 6.49, 29.45], [1.8, 5.29, 28.53], [4.28, 4.1, 27.6], [1.72, 2.87, 26.68], [2.28, 5.53, 25.86], [4.76, 4.34, 24.84], [2.35, 3.25, 23.95], [2.59, 5.91, 23.16], [0.03, 0.77, 20.68], [4.0, 8.72, 34.15], [1.32, 7.43, 33.03], [1.81, 10.08, 32.31], [4.25, 8.86, 31.28], [1.82, 7.69, 30.34], [2.3, 10.33, 29.45], [4.76, 9.13, 28.53], [2.31, 7.93, 27.6], [4.76, 6.72, 26.7], [0.35, 9.32, 25.76], [2.75, 8.17, 24.86], [0.2, 6.93, 23.92], [1.11, 9.2, 22.56], [4.85, 2.84, 22.6], [2.03, 12.56, 34.15], [4.28, 11.27, 33.03], [4.77, 13.92, 32.31], [2.28, 12.7, 31.28], [4.77, 11.52, 30.34], [0.33, 14.16, 29.45], [2.79, 12.96, 28.53], [0.34, 11.77, 27.6], [2.86, 10.54, 26.64], [3.36, 13.2, 25.88], [1.02, 11.85, 24.86], [3.58, 10.47, 23.67], [4.0, 13.16, 23.25], [3.67, 8.13, 21.77]], "relaxed_positions_A": [[0.0, 4.18, 6.81], [2.47, 5.42, 6.81], [2.46, 2.99, 7.46], [0.01, 6.6, 7.45], [2.46, 7.38, 8.48], [0.0, 2.22, 8.48], [1.23, 4.8, 9.2], [3.7, 4.8, 9.2], [1.23, 0.0, 8.83], [3.69, 0.0, 8.83], [2.46, 2.12, 9.85], [0.0, 7.48, 9.84], [2.47, 6.44, 10.79], [0.0, 3.16, 10.79], [2.46, 8.93, 11.2], [4.92, 0.66, 11.2], [0.0, 5.54, 11.79], [2.46, 4.06, 11.79], [4.93, 7.99, 12.31], [2.46, 1.61, 12.31], [4.93, 2.65, 13.19], [2.46, 6.94, 13.19], [3.69, 0.0, 13.92], [1.23, 0.0, 13.92], [3.69, 4.8, 13.92], [1.23, 4.8, 13.92], [4.93, 6.94, 14.64], [2.46, 2.65, 14.64], [0.0, 1.62, 15.53], [2.46, 7.99, 15.54], [4.92, 4.07, 16.08], [2.47, 5.55, 16.07], [2.46, 0.69, 16.57], [4.92, 8.92, 16.64], [2.48, 3.18, 17.07], [4.92, 6.43, 17.08], [2.47, 7.43, 18.03], [4.92, 2.11, 17.99], [1.23, 4.79, 18.68], [3.69, 4.8, 18.71], [1.26, 19.14, 18.82], [3.66, 19.14, 18.84], [2.46, 2.17, 19.35], [0.02, 7.33, 19.42], [2.43, 6.47, 20.43], [0.01, 3.15, 20.33], [0.02, 5.54, 21.31], [2.44, 3.97, 21.21], [0.0, 13.77, 6.81], [2.47, 15.02, 6.81], [2.46, 12.59, 7.46], [0.01, 16.2, 7.45], [2.46, 16.98, 8.48], [0.0, 11.81, 8.48], [1.23, 14.39, 9.2], [3.7, 14.39, 9.2], [1.23, 9.6, 8.83], [3.69, 9.6, 8.83], [2.46, 11.72, 9.85], [0.0, 17.07, 9.84], [2.47, 16.03, 10.79], [0.0, 12.76, 10.79], [2.46, 18.53, 11.2], [4.92, 10.26, 11.2], [0.0, 15.13, 11.79], [2.46, 13.66, 11.79], [4.93, 17.58, 12.31], [2.46, 11.21, 12.31], [4.93, 12.25, 13.19], [2.46, 16.54, 13.19], [3.69, 9.6, 13.92], [1.23, 9.6, 13.92], [3.69, 14.39, 13.92], [1.23, 14.39, 13.92], [4.93, 16.54, 14.64], [2.46, 12.25, 14.64], [0.0, 11.19, 15.53], [2.46, 17.58, 15.51], [0.0, 13.63, 16.06], [2.46, 15.11, 16.04], [2.47, 10.26, 16.64], [-0.01, 18.51, 16.59], [2.5, 12.74, 17.07], [0.02, 16.01, 17.06], [2.46, 17.05, 17.96], [4.92, 11.68, 18.0], [1.25, 14.35, 18.64], [3.71, 14.4, 18.64], [1.24, 9.56, 18.94], [3.7, 9.53, 19.08], [2.48, 11.75, 19.39], [-0.0, 16.97, 19.41], [2.4, 16.17, 20.24], [4.92, 12.6, 20.35], [0.17, 15.02, 21.14], [2.61, 13.77, 21.03], [-0.0, 16.49, 34.12], [2.24, 15.2, 33.0], [2.73, 17.85, 32.28], [0.25, 16.63, 31.25], [2.74, 15.45, 30.31], [3.22, 18.09, 29.42], [0.75, 16.89, 28.5], [3.23, 15.7, 27.57], [0.83, 14.55, 26.54], [1.3, 17.21, 25.55], [3.76, 15.96, 24.84], [1.49, 14.75, 23.58], [0.88, 17.76, 22.49], [1.37, 11.89, 22.18], [2.95, 1.14, 34.12], [0.27, 19.04, 33.0], [0.76, 2.49, 32.28], [3.2, 1.28, 31.25], [0.77, 0.1, 30.31], [1.25, 2.74, 29.42], [3.71, 1.54, 28.5], [1.26, 0.35, 27.57], [3.7, 18.36, 26.66], [4.02, 1.84, 25.73], [1.33, 0.71, 24.69], [3.73, 18.76, 23.98], [2.52, 1.15, 22.08], [3.32, 16.61, 22.27], [0.98, 4.98, 34.12], [3.23, 3.68, 33.0], [3.72, 6.33, 32.28], [1.23, 5.12, 31.25], [3.72, 3.94, 30.31], [4.21, 6.58, 29.42], [1.74, 5.38, 28.5], [4.22, 4.19, 27.57], [1.67, 2.97, 26.66], [2.23, 5.62, 25.82], [4.73, 4.42, 24.79], [2.33, 3.33, 23.93], [2.59, 5.99, 23.13], [0.03, 0.68, 20.71], [3.94, 8.82, 34.12], [1.26, 7.52, 33.0], [1.75, 10.17, 32.28], [4.19, 8.96, 31.25], [1.75, 7.78, 30.31], [2.24, 10.42, 29.42], [4.69, 9.22, 28.5], [2.25, 8.03, 27.57], [4.69, 6.82, 26.65], [0.31, 9.4, 25.71], [2.72, 8.27, 24.81], [0.17, 7.02, 23.84], [1.06, 9.28, 22.52], [4.82, 2.77, 22.61], [1.97, 12.65, 34.12], [4.21, 11.36, 33.0], [4.7, 14.01, 32.28], [2.22, 12.8, 31.25], [4.71, 11.62, 30.31], [0.27, 14.26, 29.42], [2.72, 13.06, 28.5], [0.28, 11.86, 27.57], [2.81, 10.63, 26.6], [3.29, 13.31, 25.88], [0.96, 11.95, 24.87], [3.57, 10.56, 23.58], [3.98, 13.3, 23.3], [3.61, 8.22, 21.65]], "largest_force_eV_per_A": 0.04}, "notes_on_the_results": {"warnings": ["The joined cell has rearranged, moving an atom of Pd in PdHg by 2.7 Å, and another search could end elsewhere."]}, "run_times": ["structure search with the learned potential PET-MAD and D3 (166 atoms): 319 s on 16 vCPUs (AMD EPYC).", "r²SCAN+rVV10 relaxation of a slab in our DFT code, 5 runs (70 to 166 atoms): 170 to 1,122 s each on 16 vCPUs (AMD EPYC).", "r²SCAN+rVV10 single point of a slab in our DFT code, 2 runs (166 atoms): 396 to 449 s each on 60 vCPUs (Intel Xeon).", "r²SCAN+rVV10 single point of a slab in our DFT code, 3 runs (70 to 96 atoms): 64 to 245 s each on 16 vCPUs (AMD EPYC, Intel Xeon)."]}